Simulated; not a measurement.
{"formula": "Sr2HfTaO6", "space_group": "Fm-3m", "property": "Bader charges", "method": {"name": "r²SCAN, with Bader's analysis of the density", "program": "our DFT code", "known_error": "In our tests on over 100 crystals, our DFT code's and VASP's mean charges of an element differed by 0.01 e in the median, and by about 0.3 e at most, in perchlorates, where our DFT code's match a calculation with all the electrons."}, "notes": ["A Bader charge is not an oxidation state: in a salt it's usually smaller, and in an alloy it also counts how the atoms share the space.", "Our own script averages the atoms' charges, and gives any maximum of the density on a bond between two like atoms of a non-metal or metalloid to those atoms.", "Electrons between the atoms, as in an electride, count as an atom's unless the density has a maximum there.", "The values leave out spin–orbit coupling."], "values": {"mean_charges_e": {"Sr": 1.63, "Hf": 2.54, "Ta": 2.74, "O": -1.42}, "mean_basin_volumes_Å3": {"Sr": 16.9, "Hf": 9.9, "Ta": 9.5, "O": 13.7}}, "structure": {"cell": {"a": 8.147}, "sites": [["Sr", "8c", 0.25, 0.25, 0.25], ["Hf", "4a", 0, 0, 0], ["Ta", "4b", 0.5, 0.5, 0.5], ["O", "24e", 0.2539, 0, 0]], "relaxed_in": "r²SCAN", "starting_structure": "a calculated one from the Alexandria database"}, "ground_state": {"method": "r²SCAN", "program": "our DFT code", "energy_above_hull_meV_per_atom": 75, "magnetic_order": "none"}, "run_times": {"this_property": ["Our DFT code, r²SCAN single point with Bader charges (10 atoms, 9×9×9 k-mesh): 14 s on 4 vCPUs (AMD EPYC)."]}}